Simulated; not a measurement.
{"material": "amorphous La₇₀Hf₃₀ oxide", "nominal_atomic_percent": {"Hf": 11.32, "La": 26.42, "O": 62.26}, "how_its_cells_were_made": "The learned potential PET-MAD-S 1.6 cooled 6 melts of about 98 atoms (starting temperature 4300 to 4500 K) at 95 to 290 K/ps, with its pressure corrected to DFT's, to 45% of their starting temperature, and then to 300 K in a few ps. VASP, in r²SCAN+rVV10 without spin, then relaxed each glass's atoms and volume at 0 K. Springs kept the hot anions from pairing. So fast a quench leaves more disorder than a real glass has, and the composition may really crystallise or unmix.", "cell": "Number 5 of 6. One cell's values scatter about the glass's.", "atoms_in_the_cell": {"Hf": 12, "La": 26, "O": 63}, "structure": {"method": "A learned potential's quench, last relaxed in r²SCAN+rVV10 by our DFT code.", "cubic_cell_side_angstrom": 11.604, "positions_angstrom": {"Hf": [[5.6, 7.75, 4.59], [9.32, 8.83, 0.78], [6.43, 10.95, 6.41], [0.91, 4.69, 7.42], [6.58, 3.34, 1.0], [7.82, 6.52, 2.62], [6.97, 5.16, 8.24], [11.02, 5.86, 2.79], [3.3, 10.15, 9.71], [0.41, 2.61, 1.7], [8.97, 10.98, 8.18], [2.85, 7.35, 8.72]], "La": [[5.54, 7.27, 0.38], [10.71, 7.63, 8.52], [0.14, 10.8, 10.41], [2.98, 1.69, 8.12], [0.98, 4.01, 10.5], [3.25, 1.19, 0.38], [3.35, 9.51, 2.13], [4.33, 4.42, 10.17], [6.6, 10.69, 2.03], [0.88, 10.76, 6.54], [9.91, 2.45, 7.89], [6.47, 2.59, 5.96], [9.01, 5.25, 5.61], [6.51, 1.32, 9.51], [9.23, 5.13, 10.96], [9.54, 8.82, 4.77], [0.13, 11.05, 2.7], [8.89, 0.83, 4.23], [1.2, 7.44, 0.28], [4.02, 4.91, 6.21], [9.22, 1.3, 0.43], [3.8, 0.99, 4.35], [6.24, 8.23, 8.47], [3.38, 5.26, 2.54], [0.42, 2.52, 4.93], [1.42, 7.51, 5.08]], "O": [[6.41, 5.95, 9.99], [7.56, 5.23, 1.07], [8.12, 6.81, 7.77], [7.84, 3.02, 11.14], [6.59, 4.94, 6.22], [9.43, 7.5, 10.91], [2.07, 1.2, 5.97], [2.43, 10.39, 11.53], [9.34, 10.34, 3.02], [9.09, 5.1, 3.32], [8.47, 10.63, 0.39], [5.22, 9.3, 3.55], [7.68, 7.35, 4.55], [1.79, 4.57, 5.56], [11.24, 8.8, 6.46], [7.45, 8.22, 1.49], [11.11, 0.21, 4.87], [10.87, 4.13, 6.43], [1.63, 9.76, 4.1], [8.93, 0.82, 9.64], [4.32, 8.35, 10.0], [10.69, 0.24, 7.64], [4.91, 0.71, 6.72], [1.27, 6.7, 2.84], [5.87, 8.99, 6.26], [2.51, 6.02, 10.34], [3.81, 6.83, 4.82], [1.2, 8.49, 9.72], [2.84, 2.61, 10.22], [11.31, 9.41, 0.78], [4.9, 4.69, 0.92], [6.53, 0.26, 4.58], [3.4, 7.27, 1.32], [4.53, 3.14, 4.56], [3.1, 9.16, 7.85], [11.25, 5.38, 9.07], [8.53, 4.13, 8.67], [10.84, 6.66, 4.74], [8.46, 10.39, 6.19], [4.58, 6.44, 7.99], [11.29, 5.76, 0.73], [1.81, 11.34, 8.86], [5.33, 2.29, 11.43], [10.41, 1.56, 2.57], [6.88, 10.46, 8.48], [7.64, 1.02, 7.29], [5.68, 3.38, 8.36], [1.45, 6.7, 7.4], [9.94, 9.66, 9.25], [4.39, 0.17, 9.76], [2.09, 3.54, 1.06], [5.79, 6.46, 2.95], [7.38, 1.79, 2.0], [0.12, 4.0, 3.13], [1.63, 1.49, 3.01], [0.61, 2.83, 8.34], [10.74, 3.19, 0.1], [0.47, 0.82, 0.51], [5.18, 9.57, 0.75], [4.27, 0.14, 2.24], [2.82, 4.23, 8.08], [8.77, 2.81, 5.52], [9.73, 7.51, 2.38]]}}, "density": {"method": "The volume that VASP's r²SCAN+rVV10 gave after the learned potential's quench.", "known_error": "It was 4% from the measured density (root mean square) in 45 oxide glasses and dense films.", "g_per_cm3": 7.18}, "thermal_conductivity": {"method": "Calculated by the harmonic theory of Allen and Feldman, in r²SCAN+rVV10 without spin, by our plane-wave PAW DFT code. That relaxed the cell's atoms again at its volume, to 0.003 eV/Å, and found its force constants by perturbation theory, at 500 eV and Γ. They were interpolated to 4×4×4 wavevectors, with the long-ranged forces of the Born charges. A mode's diffusivity sums its couplings to the others by the heat flux, and we gave that sum's delta function a Gaussian's standard deviation of 0.85 meV, which is four spacings of the lower half of the modes. The modes have Bose–Einstein statistics, and the structure is frozen at every temperature. Anharmonicity, the long free paths of sound waves, any electrons' heat and a film's interfaces are left out.", "known_error": "It usually reads low, and it failed its check on films. For about 55 bulk oxide glasses at room temperature, it gave a median 0.8 of the measured value, and 0.65 to 1.1 for eight in ten. About a quarter of those were measured as diffusivities, which we multiplied by our own heat capacities. For 19 oxide and nitride films the median was 0.8 too, but that range was 0.5 to 1.6, and it predicted the changes between one laboratory's films no better than assuming none. In–Zn and In–Ga–Zn oxides read 0.45 to 0.75, and no oxide of Hf or Zr could be checked. Other temperatures are nearly unchecked, and the cold values can be much lower still, as Si₃N₄'s was at 100 K.", "cautions": ["Some of these results are doubtful; see the notes after them."], "at_300_k_w_per_m_k": 0.755, "along_x_y_and_z_at_300_k_w_per_m_k": [0.75, 0.8, 0.714], "by_temperature_w_per_m_k": {"100 K": 0.423, "150 K": 0.559, "200 K": 0.652, "250 K": 0.713, "300 K": 0.755, "400 K": 0.803, "500 K": 0.829, "600 K": 0.844}, "notes_on_the_results": {"cautions": ["In this cell, some interpolated modes away from Γ are imaginary, and are left out."]}}, "dielectric_response": {"method": "Perturbation theory in r²SCAN+rVV10 by our DFT code, on a shifted 2×2×2 mesh, with the ions' part from the harmonic modes at Γ. One soft mode can dominate that part in a cell.", "known_error": "These weren't themselves checked against measurements. In 356 oxide cells both constants were a median 2% above those of a method in VASP, whose static constant erred by about 25% against measured oxides. That one was 1.6 to 1.8 times too high for five of nine films with much La or Zr, and only 0.4 to 0.6 of the four highest measured constants, those of Nb₂O₅, SrTa₂O₆, LaLuO₃ and a bismuth borate.", "electronic_dielectric_constant": 4.31, "static_dielectric_constant": 28.3, "mean_born_charges_e": {"Hf": 4.67, "La": 4.15, "O": -2.6}}, "notes_on_the_results": {"remarks": ["2 of the 6 melts showed Bragg peaks at first, and ended amorphous only when cooled again, faster."]}, "run_times": ["r²SCAN+rVV10 relaxation, perturbation theory with a field and Allen–Feldman sums in our DFT code (101 atoms): 814 s on 16 vCPUs (AMD EPYC)."]}